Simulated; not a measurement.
{"formula": "Nb6NiRu", "space_group": "I4/mmm", "property": "relaxed structure and formation energy", "method": {"name": "r²SCAN", "program": "dft", "known_error": "On alloys and other crystals with few anions or none in our tests, it missed measured formation enthalpies by 0.05 eV per atom and volumes by 1.5% on average. Its competing phases and elements may have used any of our builds. Put on one zero, their energies agreed within 0.13 meV per atom in nine of ten, but about one magnetic run in fifty ended in another state."}, "notes": ["A learned potential took the relaxation's first steps, and DFT finished it. No distortion of lower symmetry was looked for, except any that an order of spins or orbitals brings, so the crystal may be unstable against one.", "The hull is built from a list of measured and predicted phases of these elements, in the same method. Most of those were relaxed by a learned potential and then loosely by DFT, which in a few left the potential's cell as it was.", "In our tests the cohesive energies of 22 transition metals missed by 0.4 eV per atom on average, and a compound carries its elements' errors in proportion.", "The states at the Fermi level are averaged over about 0.1 eV.", "A label such as Nb1 counts that element's sites, in the structure's order.", "The formation energy is relative to bcc Nb, ferromagnetic fcc Ni and hcp Ru.", "Our list of phases has no other structure of this formula, so none was compared."], "structure": {"cell": {"a": 4.572, "c": 12.696}, "sites": [["Nb", "4e", 0, 0, 0.2494], ["Nb", "8g", 0, 0.5, 0.1213], ["Ni", "2a", 0, 0, 0], ["Ru", "2b", 0, 0, 0.5]], "relaxed_in": "r²SCAN", "before_relaxation": {"source": "a calculated one from the Alexandria database", "space_group": "I4/mmm", "cell": {"a": 4.608, "c": 12.77}, "sites": [["Nb", "4e", 0, 0, 0.2494], ["Nb", "8g", 0, 0.5, 0.1215], ["Ni", "2a", 0, 0, 0], ["Ru", "2b", 0, 0, 0.5]]}}, "values": {"formation_energy_eV_per_atom": -0.09, "energy_above_hull_meV_per_atom": 102, "cohesive_energy_eV_per_atom": 6.28, "band_gap_eV": 0.0, "states_at_fermi_level_per_eV_per_atom": 1.11, "unenhanced_sommerfeld_coefficient_mJ_per_K2_per_mol_of_atoms": 2.61, "density_g_per_cm3": 8.98, "volume_Å3_per_atom": 16.59, "magnetic_order": "none", "dimensions_of_bonding": 3, "is_polar": false, "nearest_neighbours_Å": {"Nb–Ni": 2.76, "Nb–Ru": 2.76, "Nb–Nb": 2.81}, "neighbours": {"Nb1": "12 Nb (8 at 2.81 and 4 at 3.23 Å), 1 Ni at 3.17 Å and 1 Ru at 3.18 Å", "Nb2": "2 Ni at 2.76 Å, 2 Ru at 2.76 Å and 10 Nb at 2.81 to 3.27 Å", "Ni": "10 Nb (8 at 2.76 and 2 at 3.17 Å) and 4 Ru at 3.23 Å", "Ru": "10 Nb (8 at 2.76 and 2 at 3.18 Å) and 4 Ni at 3.23 Å"}, "lowest_mixture_of_other_formulas": [{"formula": "Nb2Ni", "space_group": "I4/mcm", "share_of_atoms": 0.375, "formation_energy_eV_per_atom": -0.169, "structure_is_by_analogy": true}, {"formula": "Nb3Ru", "space_group": "P4/mmm", "share_of_atoms": 0.375, "formation_energy_eV_per_atom": -0.247, "structure_is_from": "OQMD"}, {"formula": "Nb7Ru", "space_group": "I4/mmm", "share_of_atoms": 0.25, "formation_energy_eV_per_atom": -0.143, "structure_is_from": "Alexandria"}], "energy_above_that_mixture_meV_per_atom": 102}, "notes_on_the_results": {"notes": ["No lower state came from starting with parallel or opposed spins."]}, "run_times": {"relaxation_and_ground_state": ["The learned potential PET-OMat, first guess at the structure, which DFT may not use (8 atoms): 9 s on 4 vCPUs (AMD EPYC).", "r²SCAN single point, 18 runs: from 9 s (8 atoms, 243 k-points, light settings) to 52 s (16 atoms, 128 k-points, spin-polarised, light settings) on 4 vCPUs (Intel Xeon), summing to 6.1 min.", "r²SCAN single point, 3 runs (16 atoms, spin-polarised): from 17 s (128 k-points, light settings) to 1.9 min (400 k-points) on 16 vCPUs (Intel Xeon), summing to 2.5 min.", "r²SCAN relaxation (8 atoms, 256 k-points, 5 steps): 19 s on 4 vCPUs (Intel Xeon).", "r²SCAN relaxation, 2 runs: 18 s (8 atoms, 800 k-points, 5 steps) and 1.9 min (16 atoms, 400 k-points, spin-polarised, 4 steps) on 16 vCPUs (Intel Xeon).", "r²SCAN single point with band energies (8 atoms, 400 k-points, bands at 153 k-points): 34 s on 4 vCPUs (Intel Xeon).", "Together these used 1.7 vCPU-hours."]}}